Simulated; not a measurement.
{"formula": "CoRh2Se6", "space_group": "C2/m", "property": "relaxed structure and formation energy", "method": {"name": "r²SCAN", "program": "dft", "known_error": "On magnetic metals in our tests, it missed measured formation enthalpies by 0.08 eV per atom and volumes by 2% on average. Its competing phases and elements may have used any of our builds. Put on one zero, their energies agreed within 0.13 meV per atom in nine of ten, but about one magnetic run in fifty ended in another state."}, "notes": ["A learned potential took the relaxation's first steps, and DFT finished it. No distortion of lower symmetry was looked for, except any that an order of spins or orbitals brings, so the crystal may be unstable against one.", "The hull is built from a list of measured and predicted phases of these elements, in the same method. Most of those were relaxed by a learned potential and then loosely by DFT, which in a few left the potential's cell as it was.", "In our tests the cohesive energies of 22 transition metals missed by 0.4 eV per atom on average, and a compound carries its elements' errors in proportion.", "The states at the Fermi level are averaged over about 0.1 eV.", "A label such as Se1 counts that element's sites, in the structure's order.", "The formation energy is relative to ferromagnetic fcc Co (lower in r²SCAN than its usual form), fcc Rh and trigonal Se.", "Our list of phases has no other structure of this formula, so none was compared.", "Without a U, r²SCAN can turn an insulating sulfide or selenide with moments into a metal, as r²SCAN did GaV₄S₈ in our tests, though most such metals had no gap in HSE06 either.", "r²SCAN can give a metal moments that are too large, or that the real one lacks, and can choose the wrong order."], "caution": "Some of these results are doubtful; see the notes after them.", "structure": {"cell": {"a": 18.401, "b": 3.687, "c": 4.936, "beta": 90.14}, "sites": [["Co", "2a", 0, 0, 0], ["Rh", "4i", 0.3421, 0, 0.4784], ["Se", "4i", 0.1185, 0, 0.8125], ["Se", "4i", 0.2161, 0, 0.2604], ["Se", "4i", 0.4604, 0, 0.7086]], "relaxed_in": "r²SCAN", "before_relaxation": {"source": "a calculated one from the Open Quantum Materials Database", "space_group": "C2/m", "cell": {"a": 18.556, "b": 3.707, "c": 4.935, "beta": 90.42}, "sites": [["Co", "2a", 0, 0, 0], ["Rh", "4i", 0.3426, 0, 0.4832], ["Se", "4i", 0.1184, 0, 0.8108], ["Se", "4i", 0.2166, 0, 0.2571], ["Se", "4i", 0.4604, 0, 0.7177]]}}, "values": {"formation_energy_eV_per_atom": -0.435, "energy_above_hull_meV_per_atom": 21, "cohesive_energy_eV_per_atom": 3.85, "band_gap_eV": 0.0, "states_at_fermi_level_per_eV_per_atom": 0.24, "unenhanced_sommerfeld_coefficient_mJ_per_K2_per_mol_of_atoms": 0.56, "density_g_per_cm3": 7.33, "volume_Å3_per_atom": 18.6, "magnetic_order": "antiferromagnetic", "kind_of_order_is_decided_in_this_method": false, "net_moment_μB_per_formula_unit": 0.0, "dimensions_of_bonding": 3, "is_polar": false, "nearest_neighbours_Å": {"Co–Se": 2.37, "Rh–Se": 2.45}, "neighbours": {"Co": "6 Se (2 at 2.37 and 4 at 2.45 Å) [CoSe₆ octahedron, angles 82 to 98°]", "Rh": "6 Se (3 at 2.45, 2 at 2.49 and 1 at 2.55 Å) [RhSe₆ octahedron, angles 80 to 98°]", "Se1": "1 Co at 2.37 Å, 2 Rh at 2.45 Å and 1 Se at 2.84 Å", "Se2": "3 Rh (2 at 2.49 and 1 at 2.55 Å) and 1 Se at 2.84 Å", "Se3": "2 Co at 2.45 Å, 1 Rh at 2.45 Å and 1 Se at 2.53 Å"}, "shortest_distances_of_other_pairs_Å": {"Co–Co": 3.69, "Rh–Rh": 3.69}, "lowest_mixture_of_other_formulas": [{"formula": "RhSe2", "space_group": "Pnma", "share_of_atoms": 0.667, "formation_energy_eV_per_atom": -0.517, "structure_is_from": "the Materials Project"}, {"formula": "CoSe2", "space_group": "Pnnm", "share_of_atoms": 0.333, "formation_energy_eV_per_atom": -0.335, "structure_is_from": "the Materials Project"}], "energy_above_that_mixture_meV_per_atom": 21}, "notes_on_the_results": {"notes": ["Through its 6 Se, Co shares edges with 2 Co, and corners with 8 Rh. Through its 6 Se, Rh shares edges with 4 Rh, and corners with 4 Co.", "The magnetic order is undecided, since the lowest states are too close to rank with confidence.", "Its electrons could fill whole bands, but these overlap the next by at least 0.74 eV."]}, "run_times": {"relaxation_and_ground_state": ["The learned potential PET-OMat, first guess at the structure, which DFT may not use (9 atoms): 13 s on 4 vCPUs (AMD EPYC).", "r²SCAN single point, 3 runs (9 atoms): from 10 s (200 k-points, light settings) to 20 s (160 k-points, spin-polarised, light settings) on 4 vCPUs (AMD EPYC), summing to 43 s.", "r²SCAN single point, 21 runs (spin-polarised): from 9 s (9 atoms, 200 k-points, light settings) to 1.7 min (36 atoms, 84 k-points, light settings) on 16 vCPUs (AMD EPYC), summing to 10 min.", "r²SCAN relaxation (9 atoms, 240 k-points, spin-polarised, 6 steps): 24 s on 16 vCPUs (AMD EPYC).", "r²SCAN single point with band energies (18 atoms, 280 k-points, bands at 212 k-points, spin-polarised): 69 s on 16 vCPUs (AMD EPYC).", "Together these used 3.2 vCPU-hours."]}}